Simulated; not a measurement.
{"formula": "AuInS2", "space_group": "P6_3/mmc", "property": "refractive index and optical absorption", "method": {"name": "r²SCAN by independent particles, moved to HSE06's gap, without excitons, local fields, phonons or spin–orbit coupling", "program": "dft", "known_error": "In our tests on 54 crystals with direct gaps over 1.2 eV, it missed the refractive index measured below the gap by 3% on average, while Abbe numbers were about a quarter too high, and absorption near the edge was often only half the measured."}, "notes": ["If p, d or f levels of Au form a band edge, spin–orbit coupling mixes them, which can brighten a weak or forbidden transition, though not one that parity forbids, and can shrink the spread between polarisations.", "The onsets share the error of HSE06's gap. In our tests on 150 semiconductors to which it gave 1 to 4 eV, HSE06 missed the measured gap by 0.3 eV on average, and was up to about 1 eV too narrow in ionic ones.", "The remaining notes are on the crystal's structure and ground state.", "The gap in r²SCAN is typically 20 to 30% too narrow, by our tests."], "caution": "Some of these results are doubtful; see the notes after them.", "structure": {"cell": {"a": 3.882, "c": 14.609}, "sites": [["Au", "2c", "1/3", "2/3", 0.25], ["In", "2a", 0, 0, 0], ["S", "4f", "1/3", "2/3", 0.0937]], "relaxed_in": "r²SCAN", "starting_structure": "a calculated one, made by putting other elements into a structure from the Materials Project or the Crystallography Open Database and relaxing it with the learned potential PET-OMat"}, "values": {"refractive_index_at_long_wavelengths": 2.57, "electronic_permittivity": 6.59, "refractive_index_at_589_nm": 2.76, "refractive_index_at_589_nm_by_polarisation": {"across c": 2.63, "along c": 2.99}, "birefringence_at_long_wavelengths": 0.336, "birefringence_at_589_nm": 0.358, "abbe_number": null, "onset_of_direct_absorption_at_1_per_μm_eV": 2.74, "onset_above_band_gap_eV": 0.91, "onset_of_direct_absorption_at_10_per_μm_eV": 3.32, "direct_absorption_at_589_nm_per_μm": 0.042, "efficiency_of_an_ideal_solar_cell_0.5_μm_thick_by_direct_absorption_percent": 8.1}, "ground_state": {"method": "r²SCAN", "program": "dft", "energy_above_hull_meV_per_atom": 0, "magnetic_order": "none"}, "notes_on_the_results": {"notes": ["Every transition is moved up by 0.57 eV, which makes the least direct gap 2.06 eV, as in HSE06. The band gap in HSE06 is 1.82 eV, and without phonons nothing is absorbed between the two.", "The transition across r²SCAN's least direct gap, at Γ, is forbidden or nearly so: its Kane energy 2|p|²/m is under 0.01 eV. The first transition at that point whose mean Kane energy is 1 eV or more lies 1.21 eV higher.", "Direct absorption that is under 1 per μm, but can still matter in a thick piece, begins at the least direct gap of 2.06 eV.", "Some polarisation reaches 1 per μm at 2.66 eV, and at 2.98 eV all of them do, a spread of 0.32 eV. By axis, it is first reached at 2.66 eV across c and 2.98 eV along c.", "Up to 9 eV, the mean ε₂, smoothed, has peaks of 12 at 4.9 eV, 11 at 5.7 eV and 8.5 at 7.2 eV.", "Light of 589 nm lies above the direct gap, so the index there is the real part of a complex one, which we haven't tested and which can change fast with the wavelength. The mean index rises by 0.1704 from 656 to 486 nm, for an Abbe number of 10.3, which doesn't count, since the crystal absorbs at or near those wavelengths.", "Sunlight (AM1.5G) offers 19.1 mA/cm² above the band gap of 1.82 eV, of which a film 500 nm thick on a mirror, with no reflection at its front, absorbs 5.9 by direct transitions. With only the radiative loss of a perfect absorber with that gap, a film's efficiency would be 8.1%.", "Spin–orbit coupling, which is left out, narrows the least direct gap by 0.10 eV, and may move the onsets by as much."]}, "run_times": {"this_property": ["HSE06 single point with band energies (8 atoms, 98 k-points, bands at 4 k-points): 22 s on 16 vCPUs (AMD EPYC).", "r²SCAN single point with independent-particle optics, 2 runs (8 atoms, 98 k-points): 8 s (1 k-point for the optics, 13 empty bands) and 2.9 min (36 empty bands) on 4 vCPUs (AMD EPYC).", "Together these used 18 vCPU-minutes."]}}